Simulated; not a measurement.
{"formula": "Pb4FeSb6S14", "space_group": "P2_1/c", "property": "relaxed structure and ground state", "method": {"name": "r²SCAN+D4", "program": "dft", "in_general": "The crystal is relaxed with density functional theory in a plane-wave PAW code, using r²SCAN+D4, with spin. That is r²SCAN, a meta-GGA functional, with the D4 correction for dispersion forces. DFT starts from a learned potential's guess (PET-MAD or PET-OMat) where that lies near the starting structure, and from the starting structure too where the guess goes far. A few collinear magnetic orders are tried wherever a moment survives, and the relaxation keeps the starting symmetry unless such an order lowers it. All this is at 0 K, for perfectly ordered crystals, without zero-point energy, spin–orbit coupling or a Hubbard U. D4 adds an attraction between pairs of atoms, whose strength goes by their elements, their numbers of neighbours and their estimated charges, and a term for triples. For many elements the pairs' strength can change abruptly with the number of neighbours, which put steps of up to 40 meV per atom in the energies of their measured crystals as we scaled the cells. Such steps turned up with Be, Na, Mg, K, Ca, Cr, Mn, Fe, Co, Ni, Rb, Sr, Tc, Ru, Pd, In, Sn, Cs, Ba, Eu, Re, Os, Tl and Pb, though seldom with some of them. Smaller ones, of up to about 7 meV per atom, also turned up with some of the other elements, most often Mo and W.", "caveats": ["Spin–orbit coupling, which is left out, may narrow or close this gap. In our tests on 186 insulators with lead, pooled over methods from PBE and r²SCAN to hybrids and G₀W₀, it took 0.3 eV off the gap in the median, and up to 1.4."]}, "notes": ["The dispersion term of r²SCAN+D4 can change abruptly with an atom's number of neighbours. As we scaled measured crystals' cells, this put steps of up to 39 meV per atom in the energies of some with Fe, and of up to 13 meV per atom in the energies of some with Pb. We didn't check this crystal or its elements' references for such a step. One could make its cell and energy wrong."], "values": {"volume_Å3_per_atom": 24.37, "density_g_per_cm3": 5.63, "formation_energy_eV_per_atom": -0.458, "band_gap_eV": 0.6, "least_direct_gap_eV": 0.88, "magnetic_order": "antiferromagnetic", "net_spin_moment_μB_per_formula_unit": 0.0, "largest_atomic_spin_moment_μB": 3.35}, "structure": {"cell": {"a": 4.058, "b": 19.207, "c": 15.644, "beta": 91.95}, "sites": [["Pb", "4e", 0.0366, 0.1388, 0.1783], ["Pb", "4e", 0.0653, 0.2422, 0.4211], ["Fe", "2a", 0, 0, 0], ["Sb", "4e", 0.3667, 0.6599, 0.8729], ["Sb", "4e", 0.3668, 0.552, 0.104], ["Sb", "4e", 0.3971, 0.0601, 0.8174], ["S", "4e", 0.0135, 0.6033, 0.5815], ["S", "4e", 0.0284, 0.0064, 0.2844], ["S", "4e", 0.0525, 0.1039, 0.5007], ["S", "4e", 0.0951, 0.2025, 0.7202], ["S", "4e", 0.4197, 0.7305, 0.4518], ["S", "4e", 0.4436, 0.6604, 0.1857], ["S", "4e", 0.4757, 0.5443, 0.4063]], "relaxed_in": "r²SCAN+D4", "starting_structure": "a measured one from the Crystallography Open Database", "before_relaxation": {"space_group": "P2_1/c", "cell": {"a": 4.024, "b": 19.074, "c": 15.737, "beta": 91.89}, "sites": [["Pb", "4e", 0.0362, 0.1406, 0.1823], ["Pb", "4e", 0.0585, 0.2398, 0.4253], ["Fe", "2a", 0, 0, 0], ["Sb", "4e", 0.3814, 0.6591, 0.87], ["Sb", "4e", 0.3819, 0.5488, 0.1042], ["Sb", "4e", 0.4109, 0.0633, 0.8198], ["S", "4e", 0.0126, 0.6063, 0.5812], ["S", "4e", 0.031, 0.0038, 0.2859], ["S", "4e", 0.0452, 0.1021, 0.503], ["S", "4e", 0.077, 0.2036, 0.7243], ["S", "4e", 0.4301, 0.7309, 0.4479], ["S", "4e", 0.4492, 0.6591, 0.1826], ["S", "4e", 0.4767, 0.5437, 0.4042]]}}, "measured": ["Measured at an unlisted temperature: a = 4.024 Å, b = 19.074 Å, c = 15.737 Å and β = 91.89° (Léone et al., Solid State Sciences, 2003; COD 9012800). The relaxed volume is 0.9% larger. In the measured cell, the relaxed fractional coordinates put every atom within 0.11 Å of its measured place."], "notes_on_the_results": {"notes": ["Relaxed Pb₄FeSb₆S₁₄: space group P2_1/c, 50 atoms in the primitive cell, 24.37 Å³ per atom, 5.63 g/cm³", "Neighbours: Pb1 has 8 S at 2.96 to 3.52 Å [1 more S at 4.12 Å]. Pb2 has 7 S at 2.88 to 3.32 Å. Fe has 6 S (2 at 2.36, 2 at 2.61 and 2 at 2.68 Å) [FeS₆ octahedron, uneven bonds, angles 80 to 100°]. Sb1 has 5 S (2 at 2.45 to 2.47, 2 at 2.79 to 2.86 and 1 at 3.21 Å, the nearest two 94° apart) [1 more S at 3.72 Å]. Sb2 has 5 S (3 at 2.46 to 2.56 and 2 at 3.08 to 3.09 Å) [SbS₃ trigonal pyramid; 1 more S at 3.61 Å]. Sb3 has 5 S at 2.46 to 3.14 Å [1 more S at 3.34 Å]. S1 has 1 Fe at 2.36 Å, 2 Sb at 2.48 and 2.94 Å and 1 Pb at 2.98 Å. S2 has 4 Sb (2 at 2.56 to 2.64 and 2 at 3.09 to 3.14 Å, the nearest two 99° apart) and 1 Pb at 3.04 Å. S3 has 4 Sb (1 at 2.53 and 3 at 2.86 to 3.21 Å) and 1 Pb at 2.94 Å. S4 has 2 Sb at 2.47 and 2.79 Å (101° apart) and 2 Pb at 3.12 and 3.32 Å. S5 has 1 Sb at 2.45 Å and 4 Pb at 2.88 to 3.52 Å. S6 has 1 Sb at 2.46 Å and 4 Pb at 2.96 to 3.07 Å. S7 has 1 Sb at 2.46 Å, 2 Fe at 2.61 and 2.68 Å and 2 Pb at 3.02 and 3.03 Å. The shortest Fe–Sb distance is 3.52 Å, Sb–Sb 3.69 Å and Pb–Fe 3.86 Å.", "DFT ends in this structure both from the starting structure and from a learned potential's guess.", "Formation energy: −0.458 eV per atom, from fcc Pb (space group Fm-3m), ferromagnetic bcc Fe (space group Im-3m), rhombohedral Sb (space group R-3m) and orthorhombic S₈ (space group Fddd).", "Magnetism: undecided, since the lowest states are too close to rank with confidence. One has a net moment of 4.0 μB per formula unit, and the results here are for another, which is antiferromagnetic, with no net moment. Spins are parallel out to 12.17 Å, and opposed in all of the Fe–Fe pairs at 12.39 Å and in all at 12.95 Å. The spins form alternating (010) layers, 9.6 Å apart. The moments within atomic spheres, whose radii are about 0.4 of each atom's shortest bond and so grow with it, are Fe ±3.35, S1 ±0.04, S7 ±0.05 μB.", "This is the lowest state found from seven collinear starts. On the structure relaxed from parallel spins, rougher runs with fewer k-points give the states these energies in meV per Fe, by the share of Fe–Fe pairs that are opposed: this order (none at 4.06 Å and all at 12.39 Å), −0.9; none at 4.06 Å and half at 12.39 Å, −0.7; parallel, 0; all at 4.06 Å and half at 12.39 Å, +17.0. With each relaxed and with the full k-points, this state lies 0.7 meV per Fe below parallel spins. The list leaves out further states, from +17.4 up.", "Band gap (r²SCAN+D4): 0.60 eV, indirect, from a point near k = (0.28, 0.08, −0.17) to Γ. The least direct gap is 0.88 eV, at Γ. Spin–orbit coupling, which is left out, may narrow or close this gap. In our tests on 186 insulators with lead, pooled over methods from PBE and r²SCAN to hybrids and G₀W₀, it took 0.3 eV off the gap in the median, and up to 1.4. Here k is in the reciprocal axes of the conventional cell."]}, "run_times": {"this_calculation": ["The learned potential PET-OMat, first guess at the structure, which DFT may not use (50 atoms): 16 s on 4 vCPUs (AMD EPYC).", "r²SCAN+D4 single point, 14 runs: from 20 s (50 atoms, 12 k-points, spin-polarised, light settings) to 3.1 min (50 atoms, 48 k-points, spin-polarised) on 16 vCPUs, summing to 15 min.", "r²SCAN+D4 relaxation, 4 runs (50 atoms, spin-polarised): from 50 s (8 k-points, 6 steps) to 2.8 min (16 k-points, 11 steps) on 16 vCPUs, summing to 7.8 min.", "r²SCAN+D4 single point with band energies, 2 runs (50 atoms, 40 k-points, spin-polarised): 2.6 min (bands at 37 k-points) and 9.4 min (bands at 87 k-points) on 16 vCPUs.", "Together these used 9.3 vCPU-hours."]}}